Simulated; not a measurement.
{"formula": "CsCdBr3", "space_group": "P6_3/mmc", "property": "point defect", "of": {"defect": "Se on Br's site"}, "method": {"name": "DD-RSH-CAM supercell at one k-point, with the atoms held where r²SCAN+rVV10 left them after a search in PBEsol, and corrected for its size", "program": "VASP 6.6.1, with our DFT code for the band gap and the permittivities, and pydefect 0.10.1 for the correction", "known_error": "Four deep acceptors' levels were 0.4 to 1.2 eV deeper than measured."}, "notes": ["Charges from +3 to −1 were calculated, in a supercell of 50 atoms whose images lie 10.1 Å apart. There, at one mean-value k-point, away from Γ, VASP relaxed 19 defect structures with PBEsol, and then, with r²SCAN+rVV10, the best at each charge that the defect held. A relaxation stops, often at its first step in the second functional, once it is predicted to gain under 4 meV more in the first or 8 meV in the second, and that gain is counted. One that runs out of steps may have up to 50 meV left. The size correction (after Kumagai and Oba) uses a static permittivity of 6.8 to 10.9 by axis.", "The remaining notes are on the crystal's structure and ground state.", "The gap of a halide in r²SCAN+rVV10 is typically 25 to 35% too narrow, by our tests."], "caution": "Some of these results are doubtful; see the notes after them.", "structure": {"cell": {"a": 7.637, "c": 6.656}, "sites": [["Cs", "2c", "1/3", "2/3", 0.25], ["Cd", "2a", 0, 0, 0], ["Br", "6h", 0.8321, 0.6642, 0.25]], "relaxed_in": "r²SCAN+rVV10", "starting_structure": "a measured one from the Crystallography Open Database"}, "values": {"host_band_gap_eV": 5.73, "stable_charges": [3, 1, 0, -1], "further_charges_may_be_stable": true, "transition_levels": [{"charges": "+3/+1", "above_valence_band_eV": 1.27, "below_conduction_band_eV": 4.46}, {"charges": "+1/0", "above_valence_band_eV": 2.42, "below_conduction_band_eV": 3.31}, {"charges": "0/-1", "above_valence_band_eV": 2.72, "below_conduction_band_eV": 3.01}]}, "ground_state": {"method": "r²SCAN+rVV10", "program": "our DFT code", "energy_above_hull_meV_per_atom": 0, "magnetic_order": "none"}, "notes_on_the_results": {"notes": ["VASP then ran DD-RSH-CAM on five of the defect's structures and on the perfect cell, with the atoms held. Those are the states that were stable in r²SCAN or might become so, and the hybrid hasn't tested any other charge. The valence-band top is the perfect cell's highest level, moved by r²SCAN's step from its k-point to the true top, and the gap of 5.7 eV is DD-RSH-CAM's by our DFT code. DD-RSH-CAM's share of exact exchange falls from 100% at short range to 30% at long range, which is the inverse of the crystal's electronic permittivity, and is half way between at 0.4 Å.", "As the Fermi level rises through the gap, the defect's charge goes from +3 to +1, then 0, then −1. (+3/+1) lies 1.27 eV above the valence-band top and 4.46 eV below the conduction-band bottom. It takes more than one electron at once (negative U), and there the charge +2 lies 0.31 eV higher. (+1/0) lies 2.42 eV above the valence-band top and 3.31 eV below the conduction-band bottom. (0/−1) lies 2.72 eV above the valence-band top and 3.01 eV below the conduction-band bottom.", "Counting from the valence-band top, the study from r²SCAN+rVV10's energies, in HSE06's gap of 4.1 eV, has (+3/+1) at 0.37 eV; (+1/0) at 1.32 eV; (0/−1) at 1.70 eV. That puts (+3/+1) 3.75 eV, (+1/0) 2.80 eV and (0/−1) 2.42 eV below HSE06's conduction-band bottom.", "At a charge of −1, it has 2 Cd at 2.59 Å and 2 Cs at 3.70 Å, where Br had 2 Cd at 2.78 Å and 2 Cs at 3.82 Å. At a charge of 0, with one unpaired electron and 88% of the atoms' spin on one Se, it has 2 Cd at 2.73 Å and 2 Cs at 3.89 to 4.01 Å, where Br had 2 Cd at 2.78 Å and 2 Cs at 3.82 Å. At a charge of +1, it has 1 Br at 2.36 Å, 2 Cd at 2.74 to 2.77 Å and 1 Cs at 3.67 Å, where Br had 2 Cd at 2.78 Å and 2 Cs at 3.82 Å (of which 1 Cs is now 4.47 Å away), and lies 0.4 Å off the site, and one Br atom has moved 1.8 Å towards the defect's site. At a charge of +3, it has 2 Br at 2.40 to 2.43 Å, where Br had 2 Cd at 2.78 Å and 2 Cs at 3.82 Å (of which 2 Cs are now 4.50 Å away and 2 Cd are now 3.35 to 4.26 Å away), and lies 1.3 Å off the site, and 2 Br atoms have moved 1.1 to 1.2 Å towards the defect's site.", "At a charge of +3, DD-RSH-CAM leaves a force of 1.2 eV/Å, net of any in the perfect cell, on an atom, so that state might gain up to some tenths of an eV by relaxing.", "No charge more positive than +3 was calculated, though it may reach one, so a level may be missing. Only the nearest neighbours are listed, so longer bonds may be left out.", "In the study in r²SCAN, the last hole at a charge of +3 is bound hardly more deeply, if at all, than one that traps itself in the perfect crystal, which gains 0.40 eV with its self-interaction avoided. So it may belong or pass to the host, and that charge may not be stable.", "The remaining notes are on the crystal's structure and ground state.", "The crystal's relaxation began in space group P6_3mc with 10 atoms in the primitive cell, and ended within 0.03 Å of the higher symmetry of space group P6_3/mmc."]}, "run_times": {"this_property": ["Our DFT code, r²SCAN DFPT permittivity and Born charges with their ground state (10 atoms, 36 k-points, further k-points of its own for the field's response): 31 s on 4 vCPUs (AMD EPYC).", "Our DFT code, RPA@r²SCAN dielectric matrix at one q-point with its ground state (10 atoms, 2 k-points, 1,402 empty bands, 150 eV screening cutoff): 37 s on 16 vCPUs (AMD EPYC).", "Our DFT code, DD-RSH-CAM single point (10 atoms, 3×3×3 k-mesh): 25 s on 16 vCPUs (AMD EPYC).", "Our DFT code, DD-RSH-CAM's screened stand-in single point with band energies (10 atoms, 3×3×3 k-mesh, bands at 1 k-point): 77 s on 16 vCPUs (Intel Xeon).", "Our DFT code, r²SCAN single point, 2 runs (10 atoms): 8 s (36 k-points) and 14 s (150 k-points) on 4 vCPUs (AMD EPYC).", "Our DFT code, r²SCAN single point with band energies, 2 runs (10 atoms, 36 k-points): 10 s (bands at 8 k-points) and 17 s (bands at 40 k-points) on 4 vCPUs (AMD EPYC).", "Our DFT code, HSE06 single point with band energies (10 atoms, 3×3×3 k-mesh, bands at 1 k-point): 64 s on 16 vCPUs (Intel Xeon).", "Our DFT code, r²SCAN single point with band energies (10 atoms, 80 k-points, bands at 4 k-points): 14 s on 4 vCPUs (Intel Xeon 6975P-C).", "Our DFT code, r²SCAN DFPT Γ-point phonons, permittivity and Born charges with their ground state (10 atoms, 36 k-points, further k-points of its own for the field's response): 2.8 min on 4 vCPUs (Intel Xeon Platinum 8175M).", "pydefect, finite-size charge corrections, 24 runs: 2 to 3 s each on 4 vCPUs (AMD EPYC), summing to 57 s.", "Its runs, timed or not, include those on the perfect crystal, and the semilocal search for the defect's structures."]}}